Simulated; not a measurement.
{"formula": "Pd3SnSb2", "space_group": "P2_1/m", "property": "relaxed structure and formation energy", "method": {"name": "r²SCAN", "program": "dft", "known_error": "On compounds other than oxides and halides in our tests, it missed measured formation enthalpies by 0.06 eV per atom and volumes by 1.6% on average. Its competing phases and elements may have used any of our builds. Put on one zero, their energies agreed within 0.13 meV per atom in nine of ten, but about one magnetic run in fifty ended in another state."}, "notes": ["The values with spin–orbit coupling rest on a further run, with no atom moved. All the others leave it out.", "The hull is built from a list of measured and predicted phases of these elements, in the same method. Most of those were relaxed by a learned potential and then loosely by DFT, which in a few left the potential's cell as it was.", "In our tests the cohesive energies of 22 transition metals missed by 0.4 eV per atom on average, and a compound carries its elements' errors in proportion.", "The states at the Fermi level are averaged over about 0.1 eV.", "A label such as Pd1 counts that element's sites, in the structure's order.", "The formation energy is relative to fcc Pd (ferromagnetic in r²SCAN, unlike the real metal; the moments lower that metal by about 10 meV per Pd atom), grey Sn and rhombohedral Sb.", "Our list of phases has no other structure of this formula, so none was compared.", "r²SCAN puts grey tin, the reference for Sn, about 0.1 eV per atom too far below white tin, the metal (against the real difference in Mehl et al., arXiv:2010.07168). So a metal's formation energy can be about 0.1 eV too high for each Sn atom, as our fit to measured intermetallics also finds, with a wide scatter. That changes its energy above the hull only where elemental Sn is a competing phase."], "values": {"formation_energy_eV_per_atom": -0.378, "energy_above_hull_meV_per_atom": 80, "cohesive_energy_eV_per_atom": 3.82, "band_gap_eV": 0.0, "states_at_fermi_level_per_eV_per_atom": 0.44, "unenhanced_sommerfeld_coefficient_mJ_per_K2_per_mol_of_atoms": 1.03, "density_g_per_cm3": 9.27, "volume_Å3_per_atom": 20.35, "magnetic_order": "none", "formation_energy_with_spin_orbit_eV_per_atom": -0.371, "band_gap_with_spin_orbit_eV": 0.0, "states_at_fermi_level_with_spin_orbit_per_eV_per_atom": 0.44, "dimensions_of_bonding": 3, "is_polar": false, "nearest_neighbours_Å": {"Pd–Sb": 2.68, "Pd–Sn": 2.72}, "neighbours": {"Pd1": "6 Sb (4 at 2.71 to 2.78 and 2 at 3.19 to 3.29 Å) and 4 Pd (1 at 2.85, 2 at 2.94 and 1 at 2.95 Å)", "Pd2": "3 Sb (2 at 2.74 and 1 at 2.86 Å), 3 Sn at 2.79 Å and 2 Pd at 2.84 and 2.85 Å", "Pd3": "4 Sb (1 at 2.68, 1 at 2.70 and 2 at 2.73 Å), 2 Sn at 2.72 Å and 2 Pd at 2.84 and 2.95 Å", "Sn": "5 Pd (2 at 2.72 and 3 at 2.79 Å) and 2 Sn at 3.19 Å", "Sb1": "6 Pd (5 at 2.70 to 2.73 and 1 at 3.29 Å) and 1 Sb at 3.30 Å", "Sb2": "7 Pd at 2.68 to 3.19 Å"}, "shortest_distances_of_other_pairs_Å": {"Sn–Sb": 3.45}, "lowest_mixture_of_other_formulas": [{"formula": "Pd2SnSb", "space_group": "P-6m2", "share_of_atoms": 0.667, "formation_energy_eV_per_atom": -0.472, "structure_is_by_analogy": true}, {"formula": "PdSb", "space_group": "P6_3/mmc", "share_of_atoms": 0.333, "formation_energy_eV_per_atom": -0.429, "structure_is_from": "the Materials Project"}], "energy_above_that_mixture_meV_per_atom": 80}, "structure": {"cell": {"a": 7.506, "b": 4.148, "c": 7.923, "beta": 98.07}, "sites": [["Pd", "2e", 0.1095, 0.25, 0.0966], ["Pd", "2e", 0.2258, 0.25, 0.4554], ["Pd", "2e", 0.3277, 0.25, 0.8148], ["Sn", "2e", 0.5755, 0.25, 0.3747], ["Sb", "2e", 0.6747, 0.25, 0.9624], ["Sb", "2e", 0.9755, 0.25, 0.6959]], "relaxed_in": "r²SCAN", "before_relaxation": {"source": "a calculated one from the Alexandria database", "space_group": "P2_1/m", "cell": {"a": 7.64, "b": 4.181, "c": 7.911, "beta": 98.7}, "sites": [["Pd", "2e", 0.1117, 0.25, 0.0919], ["Pd", "2e", 0.2237, 0.25, 0.4523], ["Pd", "2e", 0.3276, 0.25, 0.8133], ["Sn", "2e", 0.5718, 0.25, 0.373], ["Sb", "2e", 0.6728, 0.25, 0.9612], ["Sb", "2e", 0.9782, 0.25, 0.6997]]}}, "notes_on_the_results": {"notes": ["DFT reaches this structure both by itself and after a learned potential has taken the relaxation's first steps. No distortion of lower symmetry was looked for, except any that an order of spins or orbitals brings, so the crystal may be unstable against one.", "No lower state came from starting with parallel spins."]}, "run_times": {"relaxation_and_ground_state": ["The learned potential PET-MAD, first guess at the structure, which DFT may not use (12 atoms): 13 s on 4 vCPUs (Intel Xeon).", "r²SCAN single point, 3 runs (12 atoms): from 27 s (36 k-points, spin-polarised) to 31 s (48 k-points, spin-polarised) on 4 vCPUs (Intel Xeon), summing to 85 s.", "r²SCAN single point, 3 runs (12 atoms): from 17 s to 28 s (both of those: 144 k-points, spin-polarised, light settings) on 16 vCPUs (Intel Xeon), summing to 65 s.", "r²SCAN relaxation, 4 runs (12 atoms): from 19 s (150 k-points, 8 steps) to 33 s (150 k-points, 12 steps) on 16 vCPUs, summing to 1.8 min.", "r²SCAN single point with band energies (12 atoms, 180 k-points, bands at 265 k-points): 21 s on 16 vCPUs (AMD EPYC).", "r²SCAN single point with density of states (12 atoms, 80 k-points, 640-point k-mesh for the density of states): 24 s on 16 vCPUs (Intel Xeon).", "r²SCAN+SOC single point with density of states (12 atoms, 80 k-points, 640-point k-mesh for the density of states): 42 s on 16 vCPUs (AMD EPYC).", "Together these used 76 vCPU-minutes."]}}